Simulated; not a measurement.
{"formula": "ScGeSbO6", "space_group": "P4_2nm", "property": "point defect", "of": {"defect": "Sb vacancy"}, "method": {"name": "HSE06 supercell at one k-point, with the atoms held where r²SCAN left them after a search in PBEsol, and corrected for its size", "program": "VASP 6.6.1, with our DFT code for the band gap and the permittivities, and pydefect 0.10.1 for the correction", "known_error": "This sort of defect wasn't checked systematically, but donors' levels deeper than 0.1 eV were 0.3 eV from measured ones on average, and anion vacancies' 0.5 eV; it binds localised holes less deeply than our study in r²SCAN, by up to 2 eV in the widest gaps."}, "notes": ["Charges from +3 to −5 were calculated, in a supercell of 90 atoms whose images lie 10.3 Å apart. There, at one mean-value k-point, away from Γ, VASP relaxed 70 defect structures with PBEsol, and then, with r²SCAN, the best at each charge that the defect held. A relaxation stops, often at its first step in the second functional, once it is predicted to gain under 4 meV more in the first or 8 meV in the second, and that gain is counted. One that runs out of steps may have up to 50 meV left. The size correction (after Kumagai and Oba) uses a static permittivity of 12.4 to 14.9 by axis.", "Only the nearest neighbours are listed, so longer bonds may be left out.", "The remaining notes are on the crystal's structure and ground state.", "The gap in r²SCAN is typically 20 to 30% too narrow, by our tests."], "caution": "Some of these results are doubtful; see the notes after them.", "structure": {"cell": {"a": 4.631, "c": 9.16}, "sites": [["Sc", "2a", 0, 0, 0], ["Ge", "2a", 0, 0, 0.332], ["Sb", "2a", 0, 0, 0.6668], ["O", "4c", 0.184, 0.184, 0.4934], ["O", "4c", 0.1955, 0.1955, 0.1784], ["O", "4c", 0.2069, 0.2069, 0.8257]], "relaxed_in": "r²SCAN", "starting_structure": "a calculated one from the Alexandria database"}, "values": {"host_band_gap_eV": 3.79, "stable_charges": null, "transition_levels": [{"charges": "+3/+2", "above_valence_band_eV": 0.22, "below_conduction_band_eV": 3.57}, {"charges": "+2/-1", "above_valence_band_eV": null, "below_conduction_band_eV": null}, {"charges": "-1/-2", "above_valence_band_eV": 2.21, "below_conduction_band_eV": 1.58}, {"charges": "-2/-4", "above_valence_band_eV": null, "below_conduction_band_eV": null}, {"charges": "-4/-5", "above_valence_band_eV": 2.53, "below_conduction_band_eV": 1.26}]}, "ground_state": {"method": "r²SCAN", "program": "our DFT code", "energy_above_hull_meV_per_atom": 48, "magnetic_order": "none"}, "notes_on_the_results": {"notes": ["VASP then ran HSE06 on nine of the defect's structures and on the perfect cell, with the atoms held. Those are the states that were stable in r²SCAN or might become so, and the hybrid hasn't tested any other charge. The valence-band top is the perfect cell's highest level, moved by r²SCAN's step from its k-point to the true top, and the gap of 3.8 eV is HSE06's by our DFT code. These values leave out spin–orbit coupling, which hardly changes the ground state's gap.", "The study in r²SCAN has these doubts. The closed shell at a charge of −3 came out unstable beside a stable open one, from whose structure it wasn't started. So a lower form or spin of it may have been missed, and its energy and levels aren't settled. That charge may be the lowest in mid-gap, so the energy there isn't settled. There is only a bound on the energy at a charge of +1, so the levels on either side aren't settled. With the Fermi level at the conduction-band bottom, Ge on Sb's site and a distant vacancy of Ge together cost 1.5 eV less, so there this vacancy may turn into such a pair. By this method a hole also traps itself in the perfect crystal, by 0.27 eV, so no more than the rest of its depth binds it to the defect. The hybrid ran only on its structures, so a level beside a charge of −3 isn't settled here either.", "As the Fermi level rises through the gap, the defect's charge seems to go from +3 to +2, then −1, then −2, then −4, then −5. (+3/+2) lies 0.22 eV above the valence-band top and 3.57 eV below the conduction-band bottom. (+2/−1) isn't settled: at a charge of +1, a further electron may well be held like the one before it, but this method can't show by how much. Whatever that state's energy, the charges +2 and 0 cross 1.30 eV above the valence-band top and 2.49 eV below the conduction-band bottom. The charge of −1 may not be stable at all, since the state at a charge of +1 may lie lower. (−1/−2) lies 2.21 eV above the valence-band top and 1.58 eV below the conduction-band bottom. (−2/−4) isn't settled, and came out 2.42 eV above the valence-band top and 1.37 eV below the conduction-band bottom. It takes more than one electron at once, but there the charge −3 lies 0.05 eV higher, so near that a negative U isn't shown. (−4/−5) lies 2.53 eV above the valence-band top and 1.26 eV below the conduction-band bottom.", "Counting from the valence-band top, the study from r²SCAN's energies, in the same gap, has (+3/+2) at 0.52 eV; (+2/0) unsettled at 1.13 eV; (0/−1) at 1.48 eV; (−1/−2) at 2.11 eV; (−2/−4) unsettled at 2.19 eV; (−4/−5) at 2.78 eV. That study's energy at a charge of −4 isn't plain r²SCAN's, whose self-interaction tends to spread a carrier. The trapped hole's energy is taken from its orbital, as calculated in the same structure without that carrier. Not all of that study's levels are settled.", "At a charge of −5, its 6 nearest O (at first 1.99 Å away) move about 0.2 Å outwards. At a charge of −4, with one unpaired electron and 79% of the atoms' spin on one O, its 6 nearest O (at first 1.99 Å away) move by up to 0.3 Å outwards. At a charge of −2, with one unpaired electron and 72% of the atoms' spin on one O, one O atom nearby moves 1.6 Å, and then has 1 O at 1.37 Å. At a charge of −1, one O atom nearby moves 2.0 Å, into the empty site, and then has 2 O at 1.43 to 1.50 Å. At a charge of +2, with one unpaired electron and 63% of the atoms' spin on one O, one O atom nearby moves 3.0 Å, into the empty site, and then has 2 O at 1.43 to 1.49 Å, and 5 atoms have between them formed 3 O–O bonds of 1.38 to 1.49 Å.", "At a charge of +2, HSE06 leaves a force of 2.1 eV/Å, net of any in the perfect cell, on an atom, so that state might gain up to some tenths of an eV by relaxing. With self-interaction taken out, the study in r²SCAN traps a hole 2.78 eV from the valence-band top, at a charge of −4. Methods can differ by half an eV or more on such a carrier, even on one structure.", "At a charge of −3 or above, the vacancy's holes can bond the anions around it in many ways. So further starting structures brought those anions together, or moved one towards the empty site. The most promising new structures, if any, were also relaxed in r²SCAN, and count where it finds them clearly lower. A still lower one isn't ruled out. That near the valence-band top, and at so high a charge, (+3/+2) may not lie in the gap at all, given the error of the correction for the cell's size. At a charge of −5 the correction for the cell's size is 5.2 eV. It takes the charge as a point, and hasn't been tested here at so high a charge, so what rests on that state is less sure than usual.", "These further numbers aren't settled. By HSE06's own states, at +3, +2, 0, −1, −2, −3, −4 and −5, (+2/−1) lies 1.27 eV above the valence-band top.", "HSE06 often makes so wide a gap too narrow, by a few tenths of an eV or, in the widest, by over 2 eV, so levels may lie further from one edge or both than is given, and one just inside the true gap may be missed.", "The remaining notes are on the crystal's structure and ground state.", "The crystal lies 48 meV per atom above another structure of this formula, one from our own calculations in space group P321."]}, "run_times": {"this_property": ["Our DFT code, r²SCAN single point (18 atoms, 75 k-points): 6 s on 4 vCPUs (AMD EPYC).", "Our DFT code, HSE06 single point (18 atoms, 75 k-points): 30 s on 16 vCPUs (AMD EPYC).", "Our DFT code, r²SCAN single point with band energies (18 atoms, 128 k-points, bands at 4 k-points): 9 s on 4 vCPUs (AMD EPYC).", "Our DFT code, r²SCAN DFPT Γ-point phonons, permittivity and Born charges with their ground state (18 atoms, 64 k-points, further k-points of its own for the field's response): 41 s on 16 vCPUs (AMD EPYC).", "pydefect, finite-size charge corrections, 94 runs: 1 to 3 s each on 4 vCPUs, summing to 3.4 min.", "Its runs, timed or not, include those on the perfect crystal, and the semilocal search for the defect's structures."]}}